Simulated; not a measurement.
{"formula": "RbC2N7O6", "space_group": "P-1", "property": "spin–orbit splittings at the band edges", "method": {"name": "r²SCAN with spin–orbit coupling", "program": "dft", "known_error": "In our tests on 11 semiconductors with no atom heavier than tellurium, r²SCAN's split-off energies were typically 5% under the measured ones (in Carrier and Wei, arXiv:cond-mat/0403409), while its gaps are usually too narrow, and its spin splittings have had only one test against measurement (Sakano et al., arXiv:1205.3005)."}, "notes": ["The bands, and so the gap, were made self-consistent with spin–orbit coupling, with no atom moved.", "The crystal has an inversion, which with time reversal keeps every level twofold, so no band's spins are split.", "Coordinates of k are in the reciprocal axes of the conventional cell.", "The remaining notes are on the crystal's structure and ground state.", "The gap in r²SCAN is typically 20 to 30% too narrow, by our tests."], "structure": {"cell": {"a": 5.901, "b": 7.608, "c": 9.955, "alpha": 84.98, "beta": 78.24, "gamma": 88.39}, "sites": [["Rb", "2i", 0.2426, 0.2029, 0.3354], ["C", "2i", 0.3396, 0.2809, 0.777], ["C", "2i", 0.4822, 0.7035, 0.3492], ["N", "2i", 0.1633, 0.1384, 0.7654], ["N", "2i", 0.2077, 0.4527, 0.8146], ["N", "2i", 0.2155, 0.6206, 0.5138], ["N", "2i", 0.2684, 0.7845, 0.5288], ["N", "2i", 0.3468, 0.5657, 0.4001], ["N", "2i", 0.4369, 0.2158, 0.9087], ["N", "2i", 0.437, 0.8411, 0.4254], ["O", "2i", 0.0009, 0.5471, 0.1684], ["O", "2i", 0.0633, 0.1671, 0.671], ["O", "2i", 0.1421, 0.0122, 0.8497], ["O", "2i", 0.3265, 0.2592, 0.0173], ["O", "2i", 0.3307, 0.5728, 0.8265], ["O", "2i", 0.3898, 0.8742, 0.1108]], "relaxed_in": "r²SCAN", "starting_structure": "a measured one from the Crystallography Open Database"}, "values": {"r²SCAN_gap_without_the_coupling_eV": 2.61, "r²SCAN_gap_with_the_coupling_eV": 2.61, "valence_top_at": "zone-boundary point k = (0.5, 0.5, 0)", "conduction_bottom_at": "Γ", "valence_spin_splitting_meV": 0, "valence_spin_splitting_coefficient_α_eV_Å": 0, "conduction_spin_splitting_meV": 0, "conduction_spin_splitting_coefficient_α_eV_Å": 0}, "ground_state": {"method": "r²SCAN", "program": "dft", "energy_above_hull_meV_per_atom": 732, "magnetic_order": "none"}, "notes_on_the_results": {"notes": ["Without the coupling, neither edge is a threefold level that lies clear of the other bands, so no split-off energy is given."]}, "run_times": {"this_property": ["r²SCAN+SOC single point with band energies (32 atoms, 24 k-points, with a search for the band edges over many further k-points): 26 s on 16 vCPUs (AMD EPYC)."]}}